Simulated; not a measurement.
{"formula": "CaScF5", "space_group": "Immm", "property": "refractive index and optical absorption", "method": {"name": "r²SCAN by independent particles, moved to HSE06's gap, without excitons, local fields, phonons or spin–orbit coupling", "program": "dft", "known_error": "In our tests on 54 crystals with direct gaps over 1.2 eV, it missed the refractive index measured below the gap by 3% on average, while Abbe numbers were about a quarter too high, and absorption near the edge was often only half the measured."}, "notes": ["The onsets rest on HSE06's gap, which is too narrow in such halides, and leave out excitons, which lower a real edge and so take back part of that error. In our tests on five, that gap lay from 1.5 eV under the measured edge of absorption to 0.3 above it.", "The remaining notes are on the crystal's structure and ground state.", "The gap of a halide in r²SCAN is typically 25 to 35% too narrow, by our tests."], "structure": {"cell": {"a": 3.984, "b": 6.712, "c": 8.342}, "sites": [["Ca", "2a", 0, 0, 0], ["Sc", "2c", 0.5, 0.5, 0], ["F", "2d", 0.5, 0, 0.5], ["F", "4h", 0, 0.3028, 0.5], ["F", "4i", 0, 0, 0.2619]], "relaxed_in": "r²SCAN", "starting_structure": "a calculated one from the Alexandria database"}, "values": {"refractive_index_at_long_wavelengths": 1.41, "electronic_permittivity": 2.0, "refractive_index_at_589_nm": 1.42, "refractive_index_at_589_nm_by_polarisation": {"along a": 1.41, "along b": 1.41, "along c": 1.44}, "birefringence_at_long_wavelengths": 0.028, "birefringence_at_589_nm": 0.029, "abbe_number": 87, "onset_of_direct_absorption_at_1_per_μm_eV": 9.5, "onset_above_band_gap_eV": 0.44, "onset_of_direct_absorption_at_10_per_μm_eV": 9.57, "direct_absorption_at_589_nm_per_μm": 0, "efficiency_of_an_ideal_solar_cell_0.5_μm_thick_by_direct_absorption_percent": 0.0}, "ground_state": {"method": "r²SCAN", "program": "dft", "energy_above_hull_meV_per_atom": 56, "magnetic_order": "none"}, "notes_on_the_results": {"notes": ["Every transition is moved up by 1.83 eV, which makes the least direct gap 9.06 eV, as in HSE06. That is also its band gap.", "The transition across r²SCAN's least direct gap, at Γ, is forbidden or nearly so: its Kane energy 2|p|²/m is under 0.01 eV. The first transition at that point whose mean Kane energy is 1 eV or more lies 0.69 eV higher.", "Direct absorption that is under 1 per μm, but can still matter in a thick piece, begins at the least direct gap of 9.06 eV.", "Some polarisation reaches 1 per μm at 9.39 eV, and at 9.51 eV all of them do, a spread of 0.11 eV. By axis, it is first reached at 9.47 eV along a, 9.39 eV along b and 9.51 eV along c. In between, the strongest absorption falls back to 1.2 per μm, at 9.50 eV.", "Up to 16 eV, the mean ε₂, smoothed by 0.1 eV, has peaks of 2.5 at 10.1 eV and 3.1 at 12.7 eV."]}, "run_times": {"this_property": ["HSE06 single point with band energies (7 atoms, 45 k-points, bands at 6 k-points): 5 s on 16 vCPUs (AMD EPYC).", "r²SCAN single point with independent-particle optics (7 atoms, 192 k-points, 96-point k-mesh for the optics, 65 bands, k·p interpolation between the k-points): 33 s on 4 vCPUs (AMD EPYC).", "r²SCAN single point with independent-particle optics (7 atoms, 192 k-points, 1 k-point for the optics, 28 empty bands): 8 s on 4 vCPUs (AMD EPYC).", "Together these used 4.1 vCPU-minutes."]}}